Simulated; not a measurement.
{"formula": "CuGeO3", "space_group": "Pmma", "property": "the electronic and static permittivities, Born charges and optical vibrations at Γ", "method": {"name": "the dielectric response, starting from the crystal as relaxed in r²SCAN0", "program": "our DFT code", "run_in": "PBEsol+U", "as_run": ["Perturbation theory here doesn't take r²SCAN0 with spin, so the crystal was relaxed again in PBEsol+U, with a U of 7 eV on Cu. Its cell is then 0.9% larger, and its gap on the k-mesh is 2.11 eV."], "in_general": "Perturbation theory gives the electronic permittivity and Born charges, without dispersion corrections. Where it can't take the ground state's functional, the crystal is relaxed in another. Harmonic vibrations give the ions' part. Against measurements, r²SCAN's electronic permittivity was typically 5% off (HSE06's 2%), at worst 31% high or 66% low, and the top frequency 3%. Across 120 crystals, r²SCAN's static permittivity was typically 4% off below 20, and 21% above. Our DFT code gives the electrons' response and force constants. A repeat uses VASP. Our own scripts take slopes where VASP gives only forces or Berry phases, impose symmetry and sum rules, find the modes, and apply Gonze and Lee's formulas.", "caveats": ["In our tests on other crystals, without a U, PBEsol's electronic permittivity was typically 10% above measurement, and more at narrow gaps."]}, "notes": ["Perturbation theory here doesn't take r²SCAN0 with spin, so the crystal was relaxed again in PBEsol+U, with a U of 7 eV on Cu. Its cell is then 0.9% larger, and its gap on the k-mesh is 2.11 eV. In our tests on other crystals, without a U, PBEsol's electronic permittivity was typically 10% above measurement, and more at narrow gaps.", "Our DFT code calculated the response to a field and the vibrations at Γ by perturbation theory in PBEsol+U, for the relaxed crystal, in its magnetic order."], "structure": {"cell": {"a": 8.524, "b": 2.929, "c": 4.791}, "sites": [["Cu", "2a", 0, 0, 0], ["Ge", "2f", 0.25, 0.5, 0.4216], ["O", "2e", 0.25, 0, 0.6263], ["O", "4j", 0.0848, 0.5, 0.2133]], "relaxed_in": "r²SCAN0", "starting_structure": "a measured one from the Crystallography Open Database"}, "values": {"electronic_permittivity": 4.12, "static_permittivity": 7.7, "refractive_index": 2.031, "birefringence": 0.246, "lowest_optical_vibration_at_Γ_in_cm⁻¹": 33, "highest_vibration_at_Γ_without_the_longitudinal_shift_in_cm⁻¹": 837, "highest_vibration_at_Γ_with_the_longitudinal_shift_in_cm⁻¹": 837}, "notes_on_the_results": {"notes": ["Electronic permittivity ε∞, with the ions held: 3.84 along a, 4.77 along b and 3.76 along c, with a mean of 4.12. Well below the gap and above the vibrations, the mean gives a refractive index of 2.031, and the birefringence is 0.246. Light that passes straight through the layers has indices of 1.958 and 2.185, which differ by 0.227.", "Born charges in e, as means over directions: Cu +1.90 (principal values +1.30, +1.93 and +2.46), Ge +3.35 (principal values +2.76, +3.59 and +3.71), O1 −1.87 (principal values −2.62, −1.62 and −1.37), O2 −1.69 (principal values −2.31, −1.72 and −1.05).", "Static permittivity, with the ions free and the cell held: 8.63 along a, 7.72 along b and 6.68 along c, with a mean of 7.68. Of the 3.55 that the ions add to the mean, 0.65 comes from the vibration at 523 cm⁻¹ (kinetic energy 73% O and 25% Cu), 0.62 from that at 192 cm⁻¹ (58% O and 39% Cu) and 0.36 from that at 269 cm⁻¹ (75% O and 23% Cu). The lowest vibration that adds 0.1 or more is at 33 cm⁻¹ (63% Cu and 29% O), and adds 0.12. The polar vibrations' mean frequency, weighted by what each adds and taken over inverse squares, is 146 cm⁻¹.", "Optical vibrations at Γ, without the longitudinal shift, run from 33 to 837 cm⁻¹, and number 27. The lowest one's kinetic energy is 63% Cu and 29% O, and the highest one's 86% O and 14% Ge. With the field that a long polar wave brings, the polar vibrations reach 833 cm⁻¹ at most, so the highest frequency is still the 837 of one that isn't polar."]}, "run_times": {"this_calculation": ["Our DFT code, PBEsol+U single point, 4 runs (20 atoms, spin-polarised): from 9 s (24 k-points, light settings) to 40 s (36 k-points) on 4 vCPUs (Intel Xeon), summing to 87 s.", "Our DFT code, PBEsol+U search for the lowest filling of the orbitals, 2 runs (20 atoms, 12 k-points, spin-polarised, light settings): 6 to 13 s each on 4 vCPUs (Intel Xeon).", "Our DFT code, PBEsol+U relaxation (20 atoms, 36 k-points, spin-polarised, 11 steps): 4.4 min on 4 vCPUs (Intel Xeon).", "Our DFT code, PBEsol+U relaxation (20 atoms, 180 k-points, spin-polarised, 2 steps): 19 s on 16 vCPUs (AMD EPYC).", "Our DFT code, PBEsol+U single point with band energies, 3 runs (20 atoms, 180 k-points, spin-polarised): from 10 s (bands at 6 k-points) to 30 s (bands at 69 k-points) on 16 vCPUs, summing to 53 s.", "Our DFT code, PBEsol+U DFPT Γ-point phonons, permittivity and Born charges with their ground state (20 atoms, 72 k-points, 288-point k-mesh for the field's response in a reduced basis, spin-polarised): 17 min on 16 vCPUs (Intel Xeon).", "Together these used 5.2 vCPU-hours."]}}